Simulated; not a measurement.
{"material": "amorphous Si₂₉Te₃₉S₃₂", "nominal_atomic_percent": {"S": 32.0, "Si": 29.0, "Te": 39.0}, "how_its_cells_were_made": "A learned potential (a NEP) cooled 6 melts of about 100 atoms (starting temperature 1200 K) at 0.7 K/ps, under 0.3 GPa, and another, PET-MAD, annealed them. VASP, in r²SCAN+rVV10 without spin, then relaxed each glass's atoms and volume at 0 K. The melts were cooled under a load, which was chosen to bring six trial glasses near their measured densities. So fast a quench leaves more disorder than a real glass has, and the composition may really crystallise or unmix.", "cell": "Number 2 of 6. One cell's values scatter about the glass's.", "atoms_in_the_cell": {"S": 32, "Si": 29, "Te": 39}, "structure": {"method": "A learned potential's quench, last relaxed in r²SCAN+rVV10 by our DFT code.", "cubic_cell_side_angstrom": 14.773, "positions_angstrom": {"S": [[3.98, 11.96, 0.37], [9.98, 4.1, 2.96], [9.66, 0.78, 2.12], [1.97, 7.99, 10.2], [2.01, 14.62, 3.58], [5.52, 14.07, 2.71], [12.79, 10.22, 14.17], [12.77, 9.98, 3.92], [2.09, 10.01, 13.25], [6.07, 10.71, 12.42], [7.82, 3.96, 9.58], [0.23, 11.01, 10.78], [2.02, 5.03, 12.06], [13.08, 12.89, 1.87], [13.74, 2.95, 11.47], [0.37, 11.99, 4.82], [5.45, 2.15, 7.89], [7.49, 6.59, 11.42], [2.45, 0.85, 6.89], [10.48, 12.84, 4.53], [8.08, 0.13, 5.23], [3.55, 0.82, 0.62], [0.61, 10.69, 1.51], [4.13, 2.29, 3.99], [14.6, 5.5, 9.23], [0.23, 13.11, 13.72], [11.66, 12.32, 11.47], [6.24, 13.93, 13.86], [12.07, 0.59, 12.98], [2.45, 2.45, 9.79], [7.4, 11.29, 4.71], [11.5, 1.41, 4.71]], "Si": [[0.77, 6.36, 10.92], [0.94, 9.18, 11.64], [1.36, 11.83, 12.41], [13.91, 10.44, 5.7], [11.07, 2.25, 2.78], [6.38, 4.09, 8.03], [9.91, 0.08, 4.14], [8.27, 7.94, 12.9], [10.59, 13.88, 12.51], [13.02, 4.2, 9.9], [3.38, 4.12, 10.7], [3.35, 2.53, 7.84], [11.11, 11.09, 13.12], [6.24, 5.58, 12.87], [9.01, 6.65, 14.72], [4.95, 12.3, 13.28], [3.82, 0.61, 2.72], [6.44, 9.08, 13.81], [11.17, 5.85, 2.53], [12.6, 1.16, 10.99], [14.53, 3.81, 2.63], [9.45, 5.22, 8.83], [8.6, 12.84, 5.59], [14.0, 11.77, 0.29], [2.32, 1.51, 4.85], [6.35, 11.22, 6.62], [14.09, 11.4, 3.06], [4.86, 13.9, 0.7], [8.17, 7.67, 1.88]], "Te": [[11.79, 8.17, 8.7], [7.3, 5.09, 6.0], [1.94, 7.87, 2.08], [14.47, 14.54, 9.87], [9.84, 12.66, 14.57], [5.27, 7.69, 4.56], [14.06, 7.53, 12.54], [13.07, 2.27, 1.29], [13.49, 14.0, 7.4], [4.31, 12.48, 5.83], [4.59, 7.32, 13.7], [8.69, 0.18, 11.39], [12.64, 2.9, 7.8], [7.75, 4.47, 14.57], [3.29, 13.28, 11.6], [13.57, 6.08, 3.26], [0.36, 3.06, 5.02], [7.28, 9.97, 1.25], [2.91, 5.52, 3.14], [11.46, 6.28, 0.08], [4.43, 5.69, 8.86], [3.51, 9.61, 3.62], [6.21, 6.21, 2.39], [2.47, 11.77, 7.77], [2.73, 4.75, 6.78], [1.72, 4.09, 1.12], [8.15, 12.35, 8.01], [0.39, 8.38, 6.43], [5.25, 3.36, 12.15], [5.57, 9.07, 7.7], [9.93, 7.73, 3.68], [9.92, 9.38, 11.67], [9.14, 7.71, 8.24], [12.56, 11.37, 7.65], [10.56, 1.24, 9.5], [10.91, 5.1, 10.89], [12.78, 6.97, 6.34], [10.18, 4.12, 6.69], [4.38, 10.84, 9.52]]}}, "density": {"method": "The volume that VASP's r²SCAN+rVV10 gave after the learned potential's quench.", "known_error": "It was about 4% under the measured density in 32 chalcogenide glasses and films.", "g_per_cm3": 3.51}, "thermal_conductivity": {"method": "Calculated by the harmonic theory of Allen and Feldman, in r²SCAN+rVV10 without spin, by our plane-wave PAW DFT code. That relaxed the cell's atoms again at its volume, to 0.003 eV/Å, and found its force constants by perturbation theory, at 300 eV and Γ. They were interpolated to 4×4×4 wavevectors, with the long-ranged forces of the Born charges. A mode's diffusivity sums its couplings to the others by the heat flux, and we gave that sum's delta function a Gaussian's standard deviation of 0.52 meV, which is four spacings of the lower half of the modes. The modes have Bose–Einstein statistics, and the structure is frozen at every temperature. Anharmonicity, the long free paths of sound waves, any electrons' heat and a film's interfaces are left out.", "known_error": "It usually reads low, and it failed its check on changes. For about 35 chalcogenide glasses and films at room temperature, it gave a median of about 0.75 of the measured value, and 0.6 to 1.15 for eight in ten. Most bulk selenides read about 0.7, as did Ge₂Sb₂Te₅, the best-measured film, while one laboratory's films and two Te-rich glasses mostly read high. It followed the changes among bulk Ge–Ga–Se glasses, but among like tellurides it did worse than assuming none. Other temperatures are unchecked, and many such glasses soften or crystallise below 600 K.", "at_300_k_w_per_m_k": 0.126, "along_x_y_and_z_at_300_k_w_per_m_k": [0.128, 0.131, 0.12], "by_temperature_w_per_m_k": {"100 K": 0.106, "150 K": 0.115, "200 K": 0.121, "250 K": 0.124, "300 K": 0.126, "400 K": 0.129, "500 K": 0.13, "600 K": 0.131}}, "dielectric_response": {"method": "Perturbation theory in r²SCAN+rVV10 by our DFT code, on one shifted k-point, with the ions' part from the harmonic modes at Γ. One soft mode can dominate that part in a cell.", "known_error": "These weren't checked against measurements, and defect levels in a quenched cell's gap can inflate them. In 99 chalcogenide cells the electronic constant was a median 6% above that of a method in VASP, and the static one 9%.", "electronic_dielectric_constant": 6.27, "static_dielectric_constant": 8.7, "mean_born_charges_e": {"S": -1.45, "Si": 2.18, "Te": -0.43}}, "run_times": ["r²SCAN+rVV10 relaxation, perturbation theory with a field and Allen–Feldman sums in our DFT code (100 atoms): 758 s on 16 vCPUs (AMD EPYC)."]}